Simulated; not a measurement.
{"formula": "Ba2LaPaAs4", "space_group": "P2/m", "property": "refractive index and optical absorption", "method": {"name": "r²SCAN+rVV10 by independent particles, moved to HSE06's gap, without excitons, local fields, phonons or spin–orbit coupling", "program": "dft", "known_error": "In our tests on 54 crystals with direct gaps over 1.2 eV, it missed the refractive index measured below the gap by 3% on average, while Abbe numbers were about a quarter too high, and absorption near the edge was often only half the measured."}, "notes": ["The onsets share the error of HSE06's gap. In our three tests on gaps that end in an empty f level, HSE06 without spin–orbit coupling lay 0 to 1.1 eV above the measured optical gap.", "The remaining notes are on the crystal's structure and ground state.", "Few compounds of Pa have been made, so a missing competing phase is likelier than usual."], "caution": "Some of these results are doubtful; see the notes after them.", "values": {"refractive_index_at_long_wavelengths": 3.53, "electronic_permittivity": 12.5, "refractive_index_at_589_nm": 3.33, "refractive_index_at_589_nm_by_polarisation": {"at 12° from a": 3.23, "at 31° from c": 3.26, "along b": 3.54}, "birefringence_at_long_wavelengths": 0.218, "birefringence_at_589_nm": 0.316, "abbe_number": null, "onset_of_direct_absorption_at_1_per_μm_eV": 0.78, "onset_above_band_gap_eV": 0.31, "onset_of_direct_absorption_at_10_per_μm_eV": 1.25, "direct_absorption_at_589_nm_per_μm": 32, "efficiency_of_an_ideal_solar_cell_0.5_μm_thick_by_direct_absorption_percent": 11.1}, "structure": {"cell": {"a": 7.604, "b": 4.398, "c": 7.873, "beta": 108.74}, "sites": [["Ba", "1a", 0, 0, 0], ["Ba", "1e", 0.5, 0.5, 0], ["La", "1f", 0, 0.5, 0.5], ["Pa", "1g", 0.5, 0, 0.5], ["As", "2m", 0.2581, 0, 0.7115], ["As", "2n", 0.2804, 0.5, 0.2939]], "relaxed_in": "r²SCAN+rVV10", "starting_structure": "a calculated one from the Alexandria database"}, "ground_state": {"method": "r²SCAN+rVV10", "program": "dft", "energy_above_hull_meV_per_atom": 4, "magnetic_order": "none"}, "notes_on_the_results": {"notes": ["Every transition is moved up by 0.13 eV, which makes the least direct gap 0.60 eV, as in HSE06. The band gap in HSE06 is 0.47 eV, and without phonons nothing is absorbed between the two.", "The transition across r²SCAN+rVV10's least direct gap, at Γ, is weak: its Kane energy 2|p|²/m is 0.26 eV, as a mean over polarisations. The first transition at that point whose mean Kane energy is 1 eV or more lies 0.60 eV higher.", "Some polarisation reaches 1 per μm at 0.66 eV, and at 1.07 eV all of them do, a spread of 0.41 eV. The first polarisation lies along b and the last at 33° from a, 90° apart.", "Up to 8 eV, the mean ε₂, smoothed by 0.1 eV, has peaks of 10 at 1.7 eV and 9.2 at 5.6 eV.", "Light of 589 nm lies above the direct gap, so the index there is the real part of a complex one, which we haven't tested and which can change fast with the wavelength. The mean index doesn't rise from 656 nm to 486, where it is 3.51 and 2.94, so it has no Abbe number.", "Sunlight (AM1.5G) offers 66.8 mA/cm² above the band gap of 0.47 eV, of which a film 500 nm thick on a mirror, with no reflection at its front, absorbs 56.6 by direct transitions. With only the radiative loss of a perfect absorber with that gap, a film's efficiency would be 11.1%.", "If p, d or f levels of Pa form a band edge, spin–orbit coupling mixes them, which can brighten a weak or forbidden transition, though not one that parity forbids, and can shrink the spread between polarisations. r²SCAN+rVV10 misplaces the f levels of La and Pa, so the transitions from or to them are unreliable.", "Spin–orbit coupling, which is left out, narrows the least direct gap by 0.10 eV, and may move the onsets by as much.", "The remaining notes are on the crystal's structure and ground state.", "In r²SCAN+rVV10, a gap as narrow as this crystal's is often half the real one, or less."]}, "run_times": {"this_property": ["HSE06 single point with band energies (8 atoms, 54 k-points, bands at 5 k-points): 1.7 min on 16 vCPUs (AMD EPYC).", "r²SCAN+rVV10 single point with independent-particle optics (8 atoms, 140 k-points, 70-point k-mesh for the optics, 130 bands, k·p interpolation between the k-points): 53 s on 4 vCPUs (AMD EPYC).", "r²SCAN+rVV10 single point with independent-particle optics (8 atoms, 140 k-points, 1 k-point for the optics, 46 empty bands): 39 s on 4 vCPUs (AMD EPYC).", "Together these used 34 vCPU-minutes."]}}